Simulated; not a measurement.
{"formula": "Ag2Se", "space_group": "Fm-3m", "property": "relaxed structure and formation energy", "method": {"name": "r²SCAN", "program": "dft", "known_error": "On compounds other than oxides and halides in our tests, it missed measured formation enthalpies by 0.06 eV per atom and volumes by 1.6% on average. Its competing phases and elements may have used any of our builds. Put on one zero, their energies agreed within 0.13 meV per atom in nine of ten, but about one magnetic run in fifty ended in another state."}, "notes": ["A learned potential took the relaxation's first steps, and DFT finished it. No distortion of lower symmetry was looked for, except any that an order of spins or orbitals brings, so the crystal may be unstable against one.", "The hull is built from a list of measured and predicted phases of these elements, in the same method. Most of those were relaxed by a learned potential and then loosely by DFT, which in a few left the potential's cell as it was.", "In our tests the cohesive energies of 22 transition metals missed by 0.4 eV per atom on average, and a compound carries its elements' errors in proportion.", "The formation energy is relative to fcc Ag and trigonal Se.", "r²SCAN puts Cu's and Ag's filled d levels too high, so such a compound's gap is typically 0.6 to 1.1 eV too narrow, and can close."], "caution": "Some of these results are doubtful; see the notes after them.", "structure": {"cell": {"a": 6.392}, "sites": [["Ag", "8c", 0.25, 0.25, 0.25], ["Se", "4a", 0, 0, 0]], "relaxed_in": "r²SCAN", "before_relaxation": {"source": "a calculated one from the Materials Project", "space_group": "I4/mmm", "cell": {"a": 4.607, "c": 6.363}, "sites": [["Ag", "4d", 0, 0.5, 0.25], ["Se", "2a", 0, 0, 0]]}}, "values": {"formation_energy_eV_per_atom": -0.094, "energy_above_hull_meV_per_atom": 39, "cohesive_energy_eV_per_atom": 2.85, "band_gap_eV": 0.0, "states_at_fermi_level_per_eV_per_atom": 0.019, "unenhanced_sommerfeld_coefficient_mJ_per_K2_per_mol_of_atoms": 0.04, "density_g_per_cm3": 7.5, "volume_Å3_per_atom": 21.76, "magnetic_order": "none", "dimensions_of_bonding": 3, "is_polar": false, "nearest_neighbours_Å": {"Ag–Se": 2.77}, "neighbours": {"Ag": "4 Se at 2.77 Å and 6 Ag at 3.20 Å [AgSe₄ tetrahedron]", "Se": "8 Ag at 2.77 Å [SeAg₈ cube]"}, "lowest_mixture_of_other_formulas": [{"formula": "Ag5Se3", "space_group": "P-1", "share_of_atoms": 0.889, "formation_energy_eV_per_atom": -0.081, "structure_is_from": "Alexandria"}, {"formula": "Ag", "share_of_atoms": 0.111}], "energy_above_that_mixture_meV_per_atom": -21}, "measured": ["Measured on Ag2Se (β, orthorhombic, P212121): band gap 0.15 eV (bulk).", "Measured on Ag2Se (P212121): band gap 0.08 eV (293 K).", "Measured on Ag2Se (phase not stated): band gap 0.15 eV (298 K, direct).", "Measured on Ag2Se (P212121): cohesive energy 2.91 eV per atom (heats of formation).", "Measured on Ag2Se (α, orthorhombic, P212121): density 8.25 g/cm³ (pycnometric).", "Measured on Ag2Se (orthorhombic, P212121): density 8.2 g/cm³.", "Measured on Ag2Se (α, orthorhombic, P212121): density 8.24 g/cm³ (X-ray).", "Measured on Ag2Se (P212121): formation enthalpy -9 kcal/mol (298 K).", "Measured on Ag2Se (P212121): formation enthalpy -9 kcal/mol, or -0.13 eV/atom (298 K).", "Measured on Ag2Se (P212121): formation enthalpy -43 kJ/mol (298 K, thermochemical tables).", "Measured on Ag2Se (P212121): volume 19.80 Å³/atom (diffraction)."], "notes_on_the_results": {"notes": ["The states at the Fermi level are averaged over about 0.1 eV. The mesh of k-points doesn't resolve so few, so they and the Sommerfeld coefficient are only rough.", "The crystal's relaxation began in space group I4/mmm with 3 atoms in the primitive cell, and ended within 0.03 Å of the higher symmetry of space group Fm-3m.", "Through its 4 Se, Ag shares edges with 6 Ag, and corners with 16 Ag (Ag–Se–Ag 109 to 180°).", "The crystal lies 39 meV per atom above another structure of this formula, a measured one (COD 2230972) in space group P2_12_12_1. That structure has a formation energy of −0.132 eV per atom and 20.1 Å³ per atom, and is listed with 12 atoms in its primitive cell. On its own mesh of k-points, that structure's gap is 0.1 eV in r²SCAN (a full calculation, which looks between those k-points, may find it up to 1 eV narrower, or closed).", "No lower state came from starting with parallel spins.", "Any gap is under 0.05 eV, as the valence and conduction bands touch or nearly do. They are at most 0.01 eV apart."]}, "run_times": {"relaxation_and_ground_state": ["The learned potential PET-MAD, first guess at the structure, which DFT may not use (3 atoms): 14 s on 4 vCPUs (Intel Xeon).", "r²SCAN single point, 4 runs (3 atoms): from 5 s (8×8×8 k-mesh, light settings) to 8 s (8×8×8 k-mesh, spin-polarised, light settings) on 4 vCPUs (Intel Xeon), summing to 27 s.", "r²SCAN relaxation (3 atoms, 8×8×8 k-mesh, 7 steps): 17 s on 4 vCPUs (Intel Xeon).", "r²SCAN relaxation (3 atoms, 15×15×15 k-mesh, 4 steps): 14 s on 16 vCPUs (Intel Xeon).", "r²SCAN single point with band energies, 3 runs (3 atoms, 9×9×9 k-mesh): from 8 s (bands at 3 k-points) to 17 s (bands at 955 k-points) on 4 vCPUs (Intel Xeon), summing to 35 s.", "Together these used 9.9 vCPU-minutes."]}}